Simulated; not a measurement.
{"formula": "Mn2O3", "space_group": "C2/c", "property": "relaxed structure and formation energy", "method": {"name": "r²SCAN+U (U = 1.7 eV on Mn)", "program": "dft", "known_error": "On oxides and halides with a U in our tests, it missed measured formation enthalpies by 0.03 eV per atom and volumes by 1% on average. Its competing phases and elements may have used any of our builds. Put on one zero, their energies agreed within 0.13 meV per atom in nine of ten, but about one magnetic run in fifty ended in another state."}, "notes": ["A learned potential took the relaxation's first steps, and DFT finished it. No distortion of lower symmetry was looked for, except any that an order of spins or orbitals brings, so the crystal may be unstable against one.", "The hull is built from a list of measured and predicted phases of these elements, in the same method. Most of those were relaxed by a learned potential and then loosely by DFT, which in a few left the potential's cell as it was.", "The energies of the metals with a U, and of O₂, F₂ and Cl₂, each have a shift that is fitted to measured formation enthalpies.", "A label such as O1 counts that element's sites, in the structure's order.", "The formation energy is relative to Mn's fitted energy and O₂'s fitted energy.", "The relaxed crystal is itself among the listed phases, one from the Materials Project.", "In our tests on oxides, the gap in r²SCAN with a U missed measured ones by 0.5 eV on average, and was about as often too wide as too narrow.", "r²SCAN+U can choose the wrong magnetic order, or give one to a crystal that really has none.", "With a U, an order of the d orbitals can distort a crystal far more than it really does."], "caution": "Some of these results are doubtful; see the notes after them.", "structure": {"cell": {"a": 8.312, "b": 5.408, "c": 5.385, "beta": 120.97}, "sites": [["Mn", "8f", 0.0944, 0.2461, 0.0464], ["O", "4e", 0, 0.4132, 0.25], ["O", "8f", 0.1535, 0.1212, 0.7563]], "relaxed_in": "r²SCAN+U (U = 1.7 eV on Mn)", "before_relaxation": {"source": "a calculated one from the Open Quantum Materials Database", "space_group": "R-3c", "cell": {"a": 5.092, "c": 13.781}, "sites": [["Mn", "12c", 0, 0, 0.1492], ["O", "18e", 0.3041, 0, 0.25]]}}, "values": {"formation_energy_eV_per_atom": -1.975, "energy_above_hull_meV_per_atom": 42, "band_gap_eV": 1.07, "gap_is_direct": false, "least_direct_gap_eV": 1.15, "density_g_per_cm3": 5.05, "volume_Å3_per_atom": 10.38, "magnetic_order": "antiferromagnetic", "kind_of_order_is_decided_in_this_method": true, "net_moment_μB_per_formula_unit": 0.0, "dimensions_of_bonding": 3, "is_polar": false, "nearest_neighbours_Å": {"Mn–O": 1.88}, "neighbours": {"Mn": "6 O at 1.88 to 2.30 Å [MnO₆ octahedron, uneven bonds, angles 79 to 101°]", "O1": "4 Mn (2 at 1.88 and 2 at 2.30 Å, the nearest two 122° apart)", "O2": "4 Mn (1 at 1.93, 2 at 1.98 and 1 at 2.21 Å)"}, "shortest_distances_of_other_pairs_Å": {"Mn–Mn": 2.74}, "lowest_mixture_of_other_formulas": [{"formula": "Mn5O8", "space_group": "C2/m", "share_of_atoms": 0.65, "formation_energy_eV_per_atom": -1.976, "structure_is_from": "the Materials Project"}, {"formula": "Mn3O4", "space_group": "I4_1/amd", "share_of_atoms": 0.35, "formation_energy_eV_per_atom": -2.061}], "energy_above_that_mixture_meV_per_atom": 31}, "measured": ["Measured on Mn2O3 (ζ, perovskite, P-1): band gap 0.45 eV (direct).", "Measured on Mn2O3 (cubic, Ia-3): density 4.81 g/cm³.", "Measured on Mn2O3 (cubic, Ia-3): density 5 g/cm³ (298 K).", "Measured on Mn2O3 (cubic, Ia-3): formation enthalpy -971.1 kJ/mol (293 K).", "Measured on Mn2O3 (phase not stated): formation enthalpy -971 kJ/mol (298 K).", "Measured on Mn2O3 (bixbyite, Ia-3): formation enthalpy -959 kJ/mol (298 K).", "Measured on Mn2O3 (Ia-3): volume 10.44 Å³/atom (diffraction).", "Measured on Mn2O3 (Ia-3): volume 10.45 Å³/atom (diffraction)."], "notes_on_the_results": {"notes": ["The crystal's relaxation began in space group R-3c with 10 atoms in the primitive cell, and didn't keep that symmetry.", "Through its 6 O, Mn shares a face with 1 Mn, edges with 3 Mn, and corners with 9 Mn (Mn–O–Mn 120 to 135°).", "The crystal lies 42 meV per atom above another structure of this formula, a measured one (COD 9007520) in space group Pbca. That structure has a formation energy of −2.018 eV per atom and 10.6 Å³ per atom, and is listed with 80 atoms in its primitive cell. On its own mesh of k-points, that structure's gap is 0.1 eV in r²SCAN+U (a full calculation may find another magnetic order, and a gap that differs by about 1 eV).", "Against the structure on which the magnetic orders were first compared, the lowest one's relaxation strains the crystal by up to 6.1% and shifts atoms by up to 0.17 Å.", "Occupations of the d shells' natural orbitals, out of 1 for each spin, with U = 1.7 eV on Mn: Mn, majority 0.99 × 3, 0.97, 0.48 and minority 0.25, 0.14, 0.10, 0.07, 0.06.", "The electrons with a U may settle in several states, and this is the lowest that a search found in this cell. The orbitals with a U have less symmetry than the starting structure, and the atoms were free to follow.", "The band gap is indirect, from a point near k = (0.89, 0, −0.17) to a point near k = (0.57, 0, −0.61). The least direct gap lies at the zone-boundary point k = (1, 0, 0). Here k is in the reciprocal axes of the conventional cell."]}, "run_times": {"relaxation_and_ground_state": ["The learned potential PET-OMat, first guess at the structure, which DFT may not use (10 atoms): 9 s on 4 vCPUs (Intel Xeon).", "r²SCAN+U single point, 19 runs (spin-polarised): from 8 s (10 atoms, 108 k-points) to 31 s (10 atoms, 180 k-points, light settings) on 4 vCPUs (Intel Xeon), summing to 5.3 min.", "r²SCAN+U single point, 27 runs (spin-polarised): from 3 s (20 atoms, 108 k-points, light settings) to 85 s (20 atoms, 512 k-points) on 16 vCPUs, summing to 8.3 min.", "r²SCAN+U search for the lowest filling of the orbitals, 3 runs (spin-polarised, light settings): from 6 s (10 atoms, 3×3×3 k-mesh) to 19 s (20 atoms, 12 k-points) on 4 vCPUs (Intel Xeon), summing to 33 s.", "r²SCAN+U relaxation, 10 runs (spin-polarised): from 11 s (10 atoms, 432 k-points, 5 steps) to 56 s (20 atoms, 200 k-points, 10 steps) on 16 vCPUs, summing to 5.2 min.", "r²SCAN+U single point with band energies, 3 runs (10 atoms, 392 k-points, spin-polarised): from 8 s (bands at 47 k-points) to 31 s (bands at 196 k-points) on 16 vCPUs, summing to 50 s.", "Together these used 4.2 vCPU-hours."]}}